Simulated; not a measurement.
{"step": "CH3NH* → CH3N* + H*", "face": "Al₃Ta(110)", "about": "Part of a network of reactions for the thermal atomic layer deposition of Al3Ta on itself. The slab was cut from the crystal at rev-vdW-DF2's lattice (a = 3.846, c = 8.550 Å), and is 8.1 Å thick, with its lowest 57% of atoms held and Al outermost. In rev-vdW-DF2 it had the lowest surface energy of 23 endings of 9 low-index faces that aren't polar, each in its smallest cell, at chemical potentials midway between those of the film's equilibria with its two neighbouring solids. In rev-vdW-DF2's tests of this slab with Cl, CO and an adatom, a finer k-mesh than the energies' moved an energy of adsorption by up to 0.01 eV (0.7%), a wider cell (where the site was the same) by 0.01 eV (0.6%), and more held layers by 0.04 eV (2.3%), where the percentages are of those energies' mean size.", "method": "Plane-wave PAW DFT in our DFT code. rev-vdW-DF2 made the structures and vibrations, from starts that learned potentials proposed, and r²SCAN+rVV10, optB88-vdW and RPBE are single points on those structures. optB88-vdW is close kin to rev-vdW-DF2, so their agreement shows little, and RPBE has no dispersion, so it binds large fragments too weakly. A star marks what is adsorbed. Each fragment is alone in its cell on a clean face, where a film that grows is crowded and rough. Energies are electronic, with no zero-point energy unless they say so. The slab is Al66Ta18, with its lowest 48 atoms held, in a cell of 1.40 nm² by 25 Å, with a dipole correction. Its k-mesh is 2×2 shifted for structures and 3×3 for energies, which are extrapolated from a Gaussian smearing of 0.2 eV. Each energy had a search for lower electronic states. rev-vdW-DF2's also tested for a magnet, and the other methods have spin only where it found one. Wavenumbers are with the slab held still, so by the reduced mass the stretch of a bond to one of its atoms is too low, by up to about half where that atom is much the lighter. Reactants and products are each at their lowest found, and apart, from runs that aren't among those timed here. Atoms count as bonded within 1.22 times the sum of their covalent radii plus 0.1 Å, and hollows of different stacking aren't told apart.", "search": "The learned potential PET-MAD began 18 scans and 40 guesses with the bonds half made, and refined the lowest, which it also tried at 24 other places. Another learned potential climbed from 32 copies of the lowest tops. DFT tried 4 of the lowest paths, and a lower one may exist. Moves between sites and conformers are taken to be faster than the step. One calculator jumped between all these structures, which is the likely cause of any warning on its trajectory's energy.", "known_errors": ["Against 15 barriers of small molecules on Ru, Rh, Ir and NiAl, derived from measurements (three are those of functionals that match molecular beams, one of them RPBE), the mean absolute error was 0.41 eV (46% of the mean size) in rev-vdW-DF2, 0.50 (55%) in r²SCAN+rVV10, 0.35 (39%) in optB88-vdW and 0.16 (18%) in RPBE. On average rev-vdW-DF2 put the 7 from the gas 0.56 eV (77%) too low, the 5 splittings on the surface 0.29 eV (31%) too low and the 3 recombinations 0.28 eV (22%) too high. In rev-vdW-DF2, 29 differences between them of over 0.2 eV (0.87 on average) were 58% off, and 86% had the right sign. So rev-vdW-DF2 missed our pass mark (0.2 eV and 25%, with differences under 50% off and 85% right in sign). RPBE met it. Trends between faces are barely tested. No measured case had a halogen, a precursor or a large ligand, or was on Mo or a silicide.", "A random 162 steps were searched again on PET-MAD alone, about three times as hard and from another seed. In rev-vdW-DF2 its top was over 0.1 eV lower (about 14% of a typical barrier) in 24, and that much higher in 11. Only 10 of the lower ones were converged saddles that lead to the products, and those were at most 0.5 eV lower.", "As a test of the program alone, VASP made r²SCAN+rVV10 single points on the same structures for 1099 steps of smaller fragments without spin. Its barriers differed from our DFT code's by a mean 0.004 eV (0.6% of their mean size), and by at most 0.03."], "outcome": "The top is a saddle that was converged on DFT's forces, with a negative curvature along its mode. DFT relaxations from its two sides gave the structures before and after it. Those could stop at 0.05 eV/Å, so either may be a shelf and no true minimum.", "top_above_the_reactants_eV": {"rev-vdW-DF2": 1.41, "r²SCAN+rVV10": 1.51, "optB88-vdW": 1.44, "RPBE": 1.44, "range": "0.10 eV, 7% of their mean size (0.10 eV without RPBE)"}, "reaction_energy_eV": {"rev-vdW-DF2": 0.35, "r²SCAN+rVV10": 0.41, "optB88-vdW": 0.29, "RPBE": 0.59, "range": "0.30 eV, 73% of their mean size (0.12 eV without RPBE)", "signs": "agree"}, "rates": {"about": "By transition-state theory, at kT/h over the highest in free energy of the top and the two sides, with no tunnelling, diffusion or count of equivalent paths. Where two fragments meet, a constant is per site, and is to be multiplied by both coverages. The adsorbate's atoms vibrate harmonically on a rigid slab, with imaginary modes and those under 50 cm⁻¹ raised to that, which understates the entropy of what is loosely bound.", "°C": [200, 300, 400], "forward": {"rev-vdW-DF2_zero_point_change_to_the_top_eV": -0.23, "rev-vdW-DF2_prefactor_over_the_top_at_300_°C_per_s": "2.8e+13", "log10_rate_constant_per_s": {"rev-vdW-DF2": [0.7, 3.0, 4.7], "r²SCAN+rVV10": [-0.3, 2.2, 3.9], "optB88-vdW": [0.5, 2.8, 4.5], "RPBE": [0.5, 2.8, 4.5], "range": [1.0, 0.8, 0.8], "range_without_RPBE": [1.0, 0.8, 0.8]}}, "backward": {"rev-vdW-DF2_zero_point_change_to_the_top_eV": -0.07, "rev-vdW-DF2_prefactor_over_the_top_at_300_°C_per_s": "7.7e+13", "log10_rate_constant_per_s": {"rev-vdW-DF2": [3.2, 5.1, 6.5], "r²SCAN+rVV10": [2.9, 4.9, 6.3], "optB88-vdW": [2.3, 4.4, 5.8], "RPBE": [5.5, 7.0, 8.1], "range": [3.2, 2.6, 2.3], "range_without_RPBE": [0.9, 0.7, 0.7]}}}, "in_rev-vdW-DF2": {"apart": {"CH3NH*": "N to 2 Al", "CH3N*": "N to 2 Al and 1 Ta", "H*": "H to 2 Al"}, "along_the_path": {"before": {"eV_against_the_top_on_the_structures_mesh": -1.41, "parting_N5–H6_Å": 1.03, "bonded": "N to 2 Al"}, "top": {"eV_against_the_top_on_the_structures_mesh": 0.0, "parting_N5–H6_Å": 1.47, "bonded": "N to 2 Al; H to 1 Ta"}, "after": {"eV_against_the_top_on_the_structures_mesh": -1.05, "parting_N5–H6_Å": 2.41, "bonded": "N to 3 Al; H to 1 Ta"}}, "at_the_top": {"bonds_to_the_slab_Å": {"N5–Al(s)": [1.9, 1.9], "H6–Ta(s)": [2.15]}, "own_bonds_Å": {"C1–H2": 1.1, "C1–H3": 1.1, "C1–H4": 1.1, "C1–N5": 1.47}, "bader_charge_e": -1.43, "bader_charges_e": {"C1": 0.32, "H2": -0.01, "H3": 0.01, "H4": -0.01, "N5": -1.64, "H6": -0.11}, "work_function_eV": {"clean": 4.01, "with_it": 3.92}, "d_band_centre_of_the_bonded_atoms_when_clean_eV": 0.47, "largest_move_of_a_slab_atom_Å": 0.12, "wavenumbers_cm-1": "1402i 74i 79 142 281 373 486 704 993 1028 1096 1111 1383 1432 1436 2889 2947 2953", "structure_Å": "C1 0.00 0.00 2.79; H2 -0.92 -0.54 3.06; H3 0.07 0.89 3.45; H4 0.86 -0.65 3.02; N5 0.00 0.41 1.38; H6 0.00 1.72 0.71; Al(s) 1.39 0.32 0.10; Al(s) -1.40 0.32 0.11; Ta(s) 0.00 2.52 -1.29"}}, "run_times": ["a search for a fragment's poses with the learned potential PET-MAD (90 atoms): 204 s on 16 vCPUs (AMD EPYC).", "a search for a step's saddles with the learned potential PET-MAD (90 atoms): 1,295 s on 16 vCPUs (Intel Xeon).", "rev-vdW-DF2 search for a saddle and its ends in our DFT code, with the learned potential PET-MAD choosing the steps, 2 runs (90 atoms): 404 to 772 s each on 16 vCPUs (AMD EPYC).", "rev-vdW-DF2 relaxation of a slab in our DFT code (84 atoms): 35 s on 16 vCPUs (AMD EPYC).", "rev-vdW-DF2 single point on a slab in our DFT code, with a search for lower electronic states, 3 runs (84 to 90 atoms): 18 to 240 s each on 16 vCPUs (AMD EPYC).", "r²SCAN+rVV10 single point on a slab in our DFT code, with a search for lower electronic states, 2 runs (84 to 90 atoms): 126 to 130 s each on 16 vCPUs (AMD EPYC).", "optB88-vdW single point on a slab in our DFT code, with a search for lower electronic states, 2 runs (84 to 90 atoms): 29 to 49 s each on 16 vCPUs (AMD EPYC).", "RPBE single point on a slab in our DFT code, with a search for lower electronic states, 2 runs (84 to 90 atoms): 28 to 47 s each on 16 vCPUs (AMD EPYC).", "searches for saddles and their ends with a learned potential, and not DFT (90 atoms): 6 s on one shared H100.", "rev-vdW-DF2 force constants of an adsorbate by finite differences in our DFT code (90 atoms): 749 s on 16 vCPUs (Intel Xeon)."]}